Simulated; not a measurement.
{"formula": "Zn2InCr3S8", "space_group": "R-3m", "property": "band gap", "method": {"name": "HSE06, without phonons or spin–orbit coupling", "program": "dft", "known_error": "In our tests on 44 magnetic insulators of 3d metals, HSE06 missed the measured gap, mostly an edge of absorption, by 0.7 eV on average, and was usually too wide."}, "notes": ["Whether the gap is direct is judged in the zone of the magnetic cell, which is twice as large as the crystal's primitive cell and folds its bands.", "HSE06 can open a false gap in a magnetic chalcogenide, pnictide or intermetallic compound of V, Cr, Fe, Co or Ni that is really a metal, or make a real gap far too wide: in one of our tests three times the measured one.", "HSE06 with spin–orbit coupling isn't set up here for magnets.", "Spin–orbit coupling, which is left out, may change this gap.", "The remaining notes are on the crystal's structure and ground state.", "r²SCAN can choose the wrong magnetic order, or give one to a crystal that really has none."], "structure": {"cell": {"a": 7.165, "c": 17.744}, "sites": [["Zn", "6c", 0, 0, 0.3758], ["In", "3a", 0, 0, 0], ["Cr", "9d", 0.5, 0, 0.5], ["S", "6c", 0, 0, 0.2409], ["S", "18h", 0.1593, 0.8407, 0.0922]], "relaxed_in": "r²SCAN", "starting_structure": "a calculated one, made by putting other elements into a structure from the Materials Project or the Crystallography Open Database and relaxing it with the learned potential PET-OMat"}, "values": {"band_gap_eV": 2.49, "gap_type": "direct", "least_direct_gap_eV": 2.49, "band_gap_with_spin_orbit_eV": null}, "ground_state": {"method": "r²SCAN", "program": "dft", "energy_above_hull_meV_per_atom": 22, "band_gap_eV": 1.75, "magnetic_order": "antiferromagnetic"}, "run_times": {"this_property": ["HSE06 single point with band energies (28 atoms, 16 k-points, bands at 3 k-points, spin-polarised): 61 s on 16 vCPUs (AMD EPYC)."]}}